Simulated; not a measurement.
{"formula": "La2RhGa3", "space_group": "Fmmm", "property": "orbital make-up of the electronic states", "method": {"name": "r²SCAN, with Löwdin's projections of the states", "program": "our DFT code", "known_error": "In our tests on 61 crystals, our DFT code and VASP agreed within 0.05 eV on a centre and 1 point on a share nine times in ten, but another choice of orbitals often changes a share by 10 to 60% of itself, and typically moves a centre by 0.1 eV, or by 0.3 for an early metal's d and 0.7 for a metal's p."}, "notes": ["Our DFT code projects the states on free atoms' orbitals, made orthogonal by Löwdin's method, and our own script averages over energy, so counts and shares are approximate.", "A shell's centre is the mean energy of the middle 80% of its filled states, over all its element's atoms, and its marks are the means around their 10% and 90% points. Its count includes its share of the bonds, so a formally empty shell has one too.", "Energies are from the Fermi level, and states are counted down to −12 eV, or −17 for La 5d, Ga 4s and Ga 4p. A shell may have gaps between its marks, so its centre is a mean and needn't be a level. Weight in a distant band can pull a mark far out, and the centre too.", "Densities of states are of both spins, and are converged to about 5%, except beside narrow peaks and in dips. Those at the Fermi level are averaged over about 0.1 eV, so beside a steep edge they take in its tail.", "The rest of the states lies in shells that aren't named, such as most elements' outer s, or in no orbital, as between the atoms. Most metals' empty p shells aren't projected on, so their neighbours' counts and shares take in part of that weight.", "The d shell of La is wide enough to take in part of the neighbours' states, so its weight in the filled states and at the Fermi level can be too high.", "The f shell of La is empty in the free atom, so its count is mixed in from other states, and its weight in the filled states and at the Fermi level depends much on the projection."], "structure": {"cell": {"a": 8.456, "b": 8.776, "c": 15.057}, "sites": [["La", "8f", 0.25, 0.25, 0.25], ["La", "8g", 0.2305, 0, 0], ["Rh", "8i", 0, 0, 0.1643], ["Ga", "8i", 0, 0, 0.3314], ["Ga", "16m", 0, 0.2531, 0.0845]], "relaxed_in": "r²SCAN", "starting_structure": "a calculated one from the Alexandria database"}, "values": {"filled_shells": {"La 5d": {"electrons_per_atom": 2.0, "centre_eV": -2.07, "lower_mark_eV": -6.3, "upper_mark_eV": -0.3}, "La 4f": {"electrons_per_atom": 0.2, "centre_eV": -1.34, "lower_mark_eV": -4.0, "upper_mark_eV": -0.2}, "Rh 4d": {"electrons_per_atom": 8.4, "centre_eV": -2.17, "lower_mark_eV": -3.2, "upper_mark_eV": -1.1}, "Ga 4s": {"electrons_per_atom": 1.1, "centre_eV": -6.41, "lower_mark_eV": -8.2, "upper_mark_eV": -2.8}, "Ga 4p": {"electrons_per_atom": 2.1, "centre_eV": -2.18, "lower_mark_eV": -6.2, "upper_mark_eV": -0.3}}, "states_at_the_fermi_level_per_eV_per_atom": 0.67, "mean_states_per_eV_per_atom_in_ranges_from_the_fermi_level": {"−1.5 to 0 eV": 0.67, "−0.3 to 0 eV": 0.77, "0 to 0.3 eV": 0.81, "0 to 1.5 eV": 0.59}, "shares_at_the_fermi_level_percent": {"Ga 4p": 41, "La 5d": 33, "Rh 4d": 15, "La 4f": 5, "Ga 4s": 2, "the rest": 4}, "states_at_the_fermi_level_per_eV_per_atom_of_its_element": {"La 5d": 0.66, "La 4f": 0.099, "Rh 4d": 0.59, "Ga 4s": 0.029, "Ga 4p": 0.54}}, "ground_state": {"method": "r²SCAN", "program": "our DFT code", "energy_above_hull_meV_per_atom": 77, "magnetic_order": "none"}, "notes_on_the_results": {"notes": ["Within 1.5 eV of the Fermi level the density of states, per eV and atom and averaged over about 0.1 eV, is highest (0.93) at −0.30 eV. Within 1.5 eV of the Fermi level it is lowest (0.32) at +1.30 eV."]}, "run_times": {"this_property": ["Our DFT code, r²SCAN single point with density of states (12 atoms, 7×7×7 k-mesh, 12×12×12 k-mesh for the density of states): 81 s on 16 vCPUs (Intel Xeon)."]}}